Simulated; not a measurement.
{"formula": "Ba3GeS5", "space_group": "Pnma", "property": "an insulator's quasiparticle gap, with spin–orbit coupling", "method": {"name": "G₀W₀ with spin–orbit coupling, starting from the crystal as relaxed in r²SCAN+rVV10", "program": "dft", "run_in": "G₀W₀ with spin–orbit coupling", "as_run": ["G₀W₀ from r²SCAN, by the DFT code, on the structure that r²SCAN+rVV10 relaxed in the DFT code, with the screening's full dependence on frequency and without phonons. Each band edge is then moved as spin–orbit coupling moves it in r²SCAN."], "by_quantity": ["band gap, least direct gap: G₀W₀ from r²SCAN, plus r²SCAN's shift by spin–orbit coupling"], "in_general": "One step of many-body perturbation theory corrects the band edges, usually r²SCAN's. With elements beyond Ni, each then moves as spin–orbit coupling moves it in r²SCAN. Excitons and phonons are left out. On 23 heavy-atom crystals it missed measured gaps by 0.2 eV on average and 0.9 at worst, mostly too wide. Beyond those, CsF's was 0.8 too narrow. Copper's filled d levels make gaps about 1 eV too narrow, probably partly because our basis is incomplete. The DFT code calculates the quasiparticle levels, and r²SCAN's with and without the coupling. Our own scripts extrapolate the first in plane waves and k-points, interpolate them onto the crystal's denser bands, and add the coupling's effect.", "caveats": ["No parameter was fitted to measurement, but r²SCAN is G₀W₀'s usual start here because it came nearest to measured gaps in tests, which may have included this crystal."]}, "notes": ["G₀W₀ from r²SCAN, by the DFT code, on the structure that r²SCAN+rVV10 relaxed in the DFT code, with the screening's full dependence on frequency and without phonons. Each band edge is then moved as spin–orbit coupling moves it in r²SCAN."], "structure": {"cell": {"a": 12.001, "b": 9.564, "c": 8.599}, "sites": [["Ba", "4c", 0.0203, 0.25, 0.1128], ["Ba", "8d", 0.182, 0.0179, 0.5761], ["Ge", "4c", 0.4008, 0.25, 0.8054], ["S", "4c", 0.2188, 0.25, 0.8493], ["S", "4c", 0.2657, 0.25, 0.3182], ["S", "4c", 0.4988, 0.25, 0.0201], ["S", "8d", 0.0557, 0.5593, 0.1801]], "relaxed_in": "r²SCAN+rVV10", "starting_structure": "a measured one from the Crystallography Open Database"}, "values": {"band_gap_by_G₀W₀_plus_r²SCAN's_shift_by_spin–orbit_coupling_in_eV": 3.81, "least_direct_gap_by_G₀W₀_plus_r²SCAN's_shift_by_spin–orbit_coupling_in_eV": 3.9, "excess_of_the_least_direct_gap_over_the_band_gap_by_G₀W₀_plus_r²SCAN's_shift_by_spin–orbit_coupling_in_eV": 0.1}, "notes_on_the_results": {"notes": ["Band gap in G₀W₀, with spin–orbit coupling: 3.81 eV, indirect, from Γ to the zone-boundary point k = (0, 0, 0.5). The least direct gap is 3.90 eV, at a point near k = (0, 0, 0.33). Here k is in the reciprocal axes of the conventional cell. Without the coupling the band gap is 3.82 eV. The steps and the error that follow are of that gap.", "In r²SCAN without rVV10, G₀W₀'s two edge states lie 2.53 eV apart. With bare exact exchange in place of r²SCAN's exchange and correlation they would lie 9.5 eV apart, so screening takes back 5.7 eV. The quasiparticles' weights Z are 0.77 at the top and 0.80 at the bottom.", "Convergence: 8 k-points, with the screening and the empty bands cut off at 100 eV, give an unconverged 3.82 eV. Extrapolating the mesh, from 4 and 8 points, changes that by 0.00 eV. Extrapolating the basis, by runs with harder PAW files and cutoffs of up to 260 eV on a coarser mesh, and by a remainder that is fitted to higher cutoffs in small cells, changes it by 0.00 eV. The numerical error is about ±0.05 eV, mostly from the basis."], "on_the_method": {"caveats": ["The numerical error is about ±0.05 eV, mostly from the basis."], "uncertainty_of_the_calculation": {"band gap": "0.05 eV"}}}, "run_times": {"this_calculation": ["G₀W₀@r²SCAN quasiparticle energies with their ground state, 3 runs (36 atoms): from 20 s (1 k-point, 2,389 bands, 100 eV screening cutoff) to 77 s (4 k-points, 2,389 bands, 100 eV screening cutoff) on 16 vCPUs (AMD EPYC), summing to 2.3 min.", "G₀W₀@r²SCAN quasiparticle energies with their ground state, 3 runs (36 atoms): from 1.9 min (1 k-point, 4,898 bands, 165 eV screening cutoff) to 4.6 min (1 k-point, 9,544 bands, 260 eV screening cutoff) on 60 vCPUs (AMD EPYC), summing to 8.9 min.", "r²SCAN+rVV10 single point with band energies, 2 runs (36 atoms, 12 k-points): 8 s (bands at 2 k-points) and 9 s (bands at 1 k-point) on 16 vCPUs (AMD EPYC).", "r²SCAN single point, 2 runs (36 atoms): 38 s (12 k-points) and 39 s (54 k-points) on 4 vCPUs (Intel Xeon).", "r²SCAN single point with band energies, 4 runs (36 atoms, 12 k-points): from 24 s (bands at 2 k-points) to 73 s (bands at 15 k-points) on 4 vCPUs, summing to 3.2 min.", "r²SCAN+SOC single point with band energies (36 atoms, 12 k-points, with a search for the band edges over many further k-points): 1.9 min on 16 vCPUs (Intel Xeon).", "Together these used 10 vCPU-hours."]}}